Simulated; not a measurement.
{"series": "S adatoms on faces of Pd", "what_changes": "the face", "about": "These values are gathered from the members' own records, and the series may have further members that aren't given here. A pair of members is compared in the methods that have both. The methods disagree on it if two put it in opposite orders, each by more than any stated margin, and it's otherwise too close to tell if one is within that margin. Signs are counted likewise. A percentage is null where the mean size is within the margin. Agreement between methods doesn't show that they're right.", "quantities": [{"quantity": "barrier for hopping, in the easiest direction, in eV", "methods_and_checks": ["Plane-wave PAW in the DFT code. Sites and paths were searched on a learned potential that was corrected to each member's first method, and were converged in every semilocal one, while any hybrid's values are single points. A barrier for hopping is the highest saddle on the lowest route that was found from the adatom's lowest site to a copy of it, less that site's energy. On flat faces, mostly of metals, r²SCAN+rVV10's barriers have a median error of 26% against 87 measurements, which misses our mark of 20%."], "members": [{"member": "Pd(100)", "note": "Its own record lists a doubt.", "PBEsol": 1.389, "r²SCAN+rVV10": 1.267, "RPBE": 1.152}, {"member": "Pd(111)", "note": "Its own record lists a doubt.", "PBEsol": 0.394, "r²SCAN+rVV10": 0.379, "RPBE": 0.355}], "agreement": {"margin": 0.02, "all methods": {"on_each_member's_sign": {"agree": 2, "disagree": 0}, "on_each_pair's_order": {"agree": 1, "disagree": 0}}, "r²SCAN+rVV10 against PBEsol": {"on_each_member's_sign": {"agree": 2, "disagree": 0}, "on_each_pair's_order": {"agree": 1, "disagree": 0}, "mean_difference": -0.0685, "mean_absolute_difference_as_percent_of_the_mean_size": 7.7, "mean_absolute_difference_in_changes_between_members_as_percent_of_their_mean_size": 10.8}, "RPBE against PBEsol": {"on_each_member's_sign": {"agree": 2, "disagree": 0}, "on_each_pair's_order": {"agree": 1, "disagree": 0}, "mean_difference": -0.138, "mean_absolute_difference_as_percent_of_the_mean_size": 15.5, "mean_absolute_difference_in_changes_between_members_as_percent_of_their_mean_size": 19.9}}}, {"quantity": "adsorption energy, in eV", "methods_and_checks": ["Plane-wave PAW in the DFT code. Sites and paths were searched on a learned potential that was corrected to each member's first method, and were converged in every semilocal one, while any hybrid's values are single points. An adsorption energy is from the clean slab and the free atom, and is negative where the atom binds. Against 26 measured adsorption energies of metal atoms, nearly all on metals, r²SCAN+rVV10's median error is 26% (0.53 eV; always guessing the measured median gives 15%), and it binds too strongly in 21. That misses our mark of 10%."], "members": [{"member": "Pd(100)", "note": "Its own record lists a doubt.", "PBEsol": -6.32, "r²SCAN+rVV10": -5.827, "RPBE": -5.066}, {"member": "Pd(111)", "note": "Its own record lists a doubt.", "PBEsol": -5.676, "r²SCAN+rVV10": -5.189, "RPBE": -4.55}], "agreement": {"margin": 0.02, "all methods": {"on_each_member's_sign": {"agree": 2, "disagree": 0}, "on_each_pair's_order": {"agree": 1, "disagree": 0}}, "r²SCAN+rVV10 against PBEsol": {"on_each_member's_sign": {"agree": 2, "disagree": 0}, "on_each_pair's_order": {"agree": 1, "disagree": 0}, "mean_difference": 0.49, "mean_absolute_difference_as_percent_of_the_mean_size": 8.2, "mean_absolute_difference_in_changes_between_members_as_percent_of_their_mean_size": 0.9}, "RPBE against PBEsol": {"on_each_member's_sign": {"agree": 2, "disagree": 0}, "on_each_pair's_order": {"agree": 1, "disagree": 0}, "mean_difference": 1.19, "mean_absolute_difference_as_percent_of_the_mean_size": 19.8, "mean_absolute_difference_in_changes_between_members_as_percent_of_their_mean_size": 19.9}}}]}